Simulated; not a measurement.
{"material": "amorphous SiO₂/largely crystalline HfO₂ with an oxide layer of 50% B and 50% Ca", "family": "dipole layers between amorphous silica and largely crystalline hafnia", "design": {"dopant": "Ca", "codopant": "B", "share": 50}, "added_cations_1e14_per_cm2": {"B": 3.63, "Ca": 3.63}, "method": "Learned potentials made this structure. NEP89 quenched the two films, and PET-MAD relaxed them, and then, with every mass set to 25 u, melted the middle of the stack at 5000 K, held it at 3200 K for 4.5 ps, cooled it to 1400 K in 9 ps and then to 100 K, and relaxed it. r²SCAN at 500 eV (PAW, Γ point, dipole correction) then relaxed it for up to 12 steps, towards 0.12 eV/Å. Atoms tagged 0 stayed where the potentials put them, and those tagged 2 moved as one body. The undoped stacks' and crystalline oxides' values were calculated beforehand in the DFT code, with the same PAW files. A threshold shift is the vacuum step of a blank, which is the same stack with a layer of HfO₂, less this stack's.", "check_against_measurements": "This method missed its check: for six elements, differences between mean shifts were 0.32 V off, where 0.25 was allowed and predicting no change gives 0.44. That supports a large change's direction, and not its size. The other quantities are unchecked. No measured shift was compared for B. No measured shift was compared for Ca.", "limits": "There is no silicon channel, gate metal or fixed charge, and the layer was put at the interface by hand. The potentials have no explicit long-range electrostatics. PET-MAD's energies favour large dipoles more than r²SCAN's do, so it probably exaggerates differences between layers. The slab's free faces can set its gap. The melt's height is fixed by an assumed volume for each oxide, which the added thickness mostly repeats.", "note": "This is one small glass. Its step scatters from glass to glass by 0.6 to 1.2 V, depending on the layer, so only the mean of many is a prediction. A state's shares are as the DFT code divides it among the atoms, and another division would give other shares.", "zero_of_the_shifts": "The blank only adds HfO₂ to HfO₂, which should shift nothing, yet its vacuum step lies 0.26 ± 0.05 V from that of the stack with no layer, for an unknown cause. So the zero of these shifts is unsure by about that much, and those from the blank were mostly more negative than the measured ones.", "threshold_shift_of_all_cells_V": {"mean": -0.657, "standard_error": 0.076, "cells": 128, "mean_from_the_stack_with_no_layer": -0.392}, "r2SCAN": {"vacuum_step_hafnia_less_silica_eV": -0.895, "slab_gap_eV": 4.427, "highest_filled_state_shares": {"O": 0.95, "Si": 0.0, "Hf": 0.04, "B": 0.0, "Ca": 0.01}, "lowest_empty_state_shares": {"O": 0.41, "Si": 0.0, "Hf": 0.59, "B": 0.0, "Ca": 0.0}, "threshold_shift_V": -0.689, "largest_force_left_eV_per_angstrom": 0.058, "dopants": {"B": {"effective_coordination_number": 2.94, "oxygen_bond_angstrom": 1.372, "share_of_its_oxygens_on_Si": 0.36, "share_of_its_oxygens_on_Hf": 0.36}, "Ca": {"effective_coordination_number": 4.96, "oxygen_bond_angstrom": 2.373, "share_of_its_oxygens_on_Si": 0.37, "share_of_its_oxygens_on_Hf": 0.53}}, "Si_O_Si_bridges": 43, "oxygens_on_one_Si": 11, "O_O_bonds": 0}, "structure_from_the_learned_potentials": {"cell_angstrom": [10.5, 10.5, 29.0], "elements": "O O Si O O O O Si O O O Si O O O Si O Si Si O O O O O O O Si O Si Si O O O Si O O Si O Si O Si O O O O Si O O Si O Si O O O O Si O O Si O O Si Si O O Si Si O Si Si O O O Hf O Hf O Hf Hf Hf Hf Hf O O O O O Hf O O O O O O O Hf O Hf O Hf O Hf O O Hf O Hf O Hf O O O Hf O O O O Hf O O O O O Hf O Hf Hf O O O Hf O Hf O O O O Hf O Hf O O O O O B O O B O O O Ca B O O O Ca Ca B Ca O", "tags": "011101100111100111110100110110010101000001100110000011000111101100001101111222121222221211121211222122211122121111222122121211211211111122222121111111111111111111", "positions_angstrom": [[8.967, 6.445, 8.466], [1.702, 7.69, 14.007], [1.163, 3.473, 12.119], [4.714, 6.939, 10.004], [9.405, 0.626, 8.352], [4.592, 4.742, 12.651], [9.123, 4.999, 10.578], [9.169, 3.607, 6.597], [5.308, 5.463, 5.638], [8.107, 1.18, 13.179], [7.862, 7.468, 16.253], [8.827, 7.832, 11.992], [2.336, 7.376, 11.42], [7.286, 8.563, 8.23], [1.901, 3.538, 7.879], [1.79, 0.617, 11.659], [8.667, 0.369, 10.759], [2.047, 4.36, 9.26], [9.828, 10.418, 9.736], [3.159, 9.294, 9.991], [4.008, 9.13, 7.719], [3.65, 4.685, 9.419], [6.119, 5.39, 8.071], [0.86, 5.498, 9.139], [3.396, 1.001, 11.509], [7.994, 9.11, 12.546], [3.455, 10.267, 8.714], [7.007, 4.561, 11.779], [1.438, 8.187, 12.52], [6.698, 5.622, 6.519], [3.082, 10.198, 5.557], [0.795, 0.327, 10.365], [2.336, 0.606, 7.89], [9.262, 10.015, 16.199], [7.866, 4.524, 6.172], [1.17, 1.879, 12.484], [9.377, 0.523, 6.725], [7.292, 7.122, 6.163], [1.704, 3.716, 6.276], [3.676, 7.601, 5.423], [1.979, 0.696, 6.295], [1.801, 9.79, 12.578], [9.612, 1.082, 16.028], [3.804, 6.419, 7.603], [4.608, 0.813, 9.237], [5.768, 3.632, 12.229], [6.106, 0.323, 11.541], [8.884, 2.026, 6.273], [8.414, 7.812, 9.14], [9.402, 3.874, 8.182], [4.685, 5.792, 8.794], [0.396, 0.261, 6.148], [1.626, 3.487, 10.554], [2.268, 4.31, 12.979], [2.661, 4.949, 5.713], [9.754, 5.168, 9.087], [0.123, 4.007, 5.915], [8.264, 4.201, 13.778], [7.694, 0.157, 12.033], [10.248, 4.104, 12.477], [7.911, 7.52, 10.651], [7.172, 8.71, 6.596], [8.706, 4.786, 12.224], [5.312, 2.728, 10.965], [8.358, 9.813, 6.227], [4.127, 9.036, 6.102], [3.829, 6.07, 6.02], [2.122, 2.226, 5.72], [3.741, 8.019, 10.862], [4.881, 1.168, 10.816], [5.762, 9.239, 5.93], [9.69, 8.826, 9.385], [5.55, 9.472, 17.909], [7.378, 3.213, 18.118], [3.63, 8.465, 15.983], [3.798, 9.339, 22.042], [0.296, 5.458, 23.522], [2.045, 1.502, 23.146], [3.938, 8.146, 18.086], [7.293, 4.095, 22.052], [5.348, 5.382, 19.413], [2.046, 6.754, 23.15], [9.036, 5.505, 21.571], [7.298, 7.903, 23.577], [9.034, 0.254, 21.559], [0.296, 7.9, 23.573], [3.874, 1.335, 18.931], [0.295, 4.092, 22.048], [8.006, 7.007, 19.338], [7.378, 2.783, 16.175], [5.53, 3.998, 17.942], [5.549, 8.224, 21.761], [5.792, 2.64, 13.534], [2.045, 5.504, 21.567], [3.686, 6.768, 19.613], [1.666, 8.033, 15.985], [7.293, 2.65, 23.575], [7.295, 9.341, 22.042], [9.042, 2.978, 21.759], [9.339, 5.566, 19.465], [9.045, 8.224, 21.758], [0.294, 9.34, 22.044], [7.29, 0.208, 23.517], [0.395, 4.234, 19.981], [7.233, 8.202, 18.094], [0.23, 10.105, 19.856], [9.041, 1.504, 23.145], [5.544, 2.978, 21.761], [2.088, 0.16, 19.17], [5.547, 5.507, 21.569], [0.729, 6.126, 16.03], [3.713, 4.254, 19.91], [0.077, 2.814, 17.283], [6.949, 1.518, 19.119], [3.797, 0.205, 23.515], [2.047, 2.975, 21.756], [0.296, 2.648, 23.568], [8.889, 0.35, 19.468], [5.543, 0.255, 21.557], [3.796, 7.899, 23.573], [7.284, 4.418, 19.878], [2.046, 8.225, 21.758], [3.784, 9.45, 19.88], [5.547, 6.754, 23.155], [10.189, 3.426, 15.457], [8.572, 2.43, 14.691], [5.544, 1.501, 23.145], [0.432, 6.681, 19.153], [5.644, 6.895, 18.047], [0.288, 0.207, 23.515], [5.426, 0.278, 19.457], [7.29, 9.551, 19.908], [2.036, 5.537, 19.475], [10.398, 8.093, 11.984], [8.586, 6.434, 12.815], [1.535, 1.571, 17.801], [7.292, 5.458, 23.533], [9.044, 6.755, 23.154], [3.792, 2.647, 23.575], [3.796, 4.091, 22.049], [2.043, 0.252, 21.562], [4.586, 1.397, 15.242], [3.796, 5.457, 23.524], [2.102, 9.142, 17.896], [7.918, 9.636, 15.316], [1.623, 5.582, 16.875], [9.053, 4.525, 17.724], [4.604, 8.421, 12.15], [3.531, 4.229, 13.423], [8.761, 9.727, 17.754], [6.35, 8.034, 14.46], [0.018, 9.104, 15.836], [6.061, 6.813, 12.566], [7.357, 8.348, 15.28], [9.284, 2.104, 18.627], [1.64, 4.342, 17.491], [3.833, 3.546, 14.588], [3.668, 2.73, 17.215], [4.652, 9.572, 14.315], [4.776, 2.462, 14.49], [9.107, 5.522, 15.512], [2.587, 6.457, 17.345]]}, "structure_after_r2SCAN": {"cell_angstrom": [10.5, 10.5, 29.0], "elements": "O O Si O O O O Si O O O Si O O O Si O Si Si O O O O O O O Si O Si Si O O O Si O O Si O Si O Si O O O O Si O O Si O Si O O O O Si O O Si O O Si Si O O Si Si O Si Si O O O Hf O Hf O Hf Hf Hf Hf Hf O O O O O Hf O O O O O O O Hf O Hf O Hf O Hf O O Hf O Hf O Hf O O O Hf O O O O Hf O O O O O Hf O Hf Hf O O O Hf O Hf O O O O Hf O Hf O O O O O B O O B O O O Ca B O O O Ca Ca B Ca O", "tags": "011101100111100111110100110110010101000001100110000011000111101100001101111222121222221211121211222122211122121111222122121211211211111122222121111111111111111111", "positions_angstrom": [[8.967, 6.445, 8.466], [1.574, 7.524, 13.858], [1.142, 3.468, 12.137], [4.673, 6.935, 10.007], [9.405, 0.626, 8.352], [4.59, 4.586, 12.738], [9.076, 4.923, 10.541], [9.169, 3.607, 6.597], [5.308, 5.463, 5.638], [8.074, 0.949, 13.063], [7.634, 7.068, 16.124], [8.7, 7.71, 12.002], [2.181, 7.36, 11.271], [7.286, 8.563, 8.23], [1.901, 3.538, 7.879], [1.687, 0.593, 11.664], [8.489, 0.142, 10.662], [2.042, 4.35, 9.271], [9.764, 10.363, 9.718], [3.117, 9.295, 9.97], [4.008, 9.13, 7.719], [3.647, 4.683, 9.413], [6.119, 5.39, 8.071], [0.86, 5.498, 9.139], [3.285, 0.974, 11.474], [7.766, 8.927, 12.522], [3.455, 10.267, 8.714], [6.947, 4.478, 11.72], [1.306, 8.131, 12.421], [6.698, 5.622, 6.519], [3.082, 10.198, 5.557], [0.686, 0.327, 10.376], [2.336, 0.606, 7.89], [9.001, 9.636, 16.047], [7.866, 4.524, 6.172], [1.079, 1.865, 12.481], [9.377, 0.523, 6.725], [7.292, 7.122, 6.163], [1.704, 3.716, 6.276], [3.676, 7.601, 5.423], [1.979, 0.696, 6.295], [1.68, 9.731, 12.536], [9.328, 0.706, 15.901], [3.804, 6.419, 7.603], [4.608, 0.813, 9.237], [5.771, 3.511, 12.256], [5.964, 0.192, 11.527], [8.884, 2.026, 6.273], [8.414, 7.812, 9.14], [9.402, 3.874, 8.182], [4.685, 5.792, 8.794], [0.396, 0.261, 6.148], [1.636, 3.487, 10.576], [2.266, 4.222, 13.043], [2.661, 4.949, 5.713], [9.754, 5.168, 9.087], [0.123, 4.007, 5.915], [8.219, 3.925, 13.63], [7.542, -0.042, 11.956], [10.281, 4.212, 12.462], [7.865, 7.438, 10.606], [7.172, 8.71, 6.596], [8.67, 4.687, 12.173], [5.26, 2.649, 10.99], [8.358, 9.813, 6.227], [4.127, 9.036, 6.102], [3.829, 6.07, 6.02], [2.122, 2.226, 5.72], [3.627, 7.993, 10.827], [4.792, 1.111, 10.829], [5.762, 9.239, 5.93], [9.717, 8.779, 9.33], [5.292, 9.033, 17.724], [7.109, 2.774, 17.971], [3.397, 8.105, 15.881], [3.501, 8.835, 21.858], [-0.0, 4.954, 23.338], [1.748, 0.999, 22.962], [3.68, 7.703, 17.936], [6.997, 3.591, 21.868], [5.066, 4.922, 19.238], [1.75, 6.251, 22.966], [8.739, 5.002, 21.387], [7.001, 7.399, 23.393], [8.737, -0.249, 21.375], [-0.001, 7.397, 23.389], [3.599, 0.867, 18.758], [-0.001, 3.588, 21.864], [7.72, 6.551, 19.187], [7.15, 2.492, 16.015], [5.252, 3.562, 17.772], [5.252, 7.721, 21.578], [5.805, 2.454, 13.516], [1.748, 5.0, 21.383], [3.406, 6.297, 19.461], [1.434, 7.686, 15.841], [6.996, 2.146, 23.391], [6.998, 8.837, 21.859], [8.746, 2.475, 21.575], [9.068, 5.14, 19.317], [8.748, 7.721, 21.575], [-0.002, 8.836, 21.86], [6.993, -0.296, 23.333], [0.114, 3.733, 19.759], [6.965, 7.771, 17.957], [-0.061, 9.646, 19.676], [8.745, 1.0, 22.961], [5.247, 2.474, 21.577], [1.801, -0.288, 19.021], [5.25, 5.003, 21.385], [0.536, 5.766, 15.828], [3.423, 3.77, 19.716], [-0.167, 2.465, 17.242], [6.654, 1.052, 18.91], [3.5, -0.299, 23.332], [1.75, 2.472, 21.572], [-0.001, 2.144, 23.384], [8.607, -0.09, 19.297], [5.246, -0.248, 21.373], [3.499, 7.396, 23.389], [6.993, 3.95, 19.712], [1.749, 7.722, 21.574], [3.501, 8.98, 19.701], [5.25, 6.25, 22.971], [10.014, 3.074, 15.402], [8.408, 2.145, 14.602], [5.247, 0.997, 22.962], [0.174, 6.226, 18.996], [5.38, 6.464, 17.913], [-0.009, -0.296, 23.331], [5.148, -0.181, 19.281], [7.008, 9.087, 19.73], [1.776, 5.073, 19.3], [10.245, 8.067, 11.952], [8.482, 6.302, 12.797], [1.256, 1.171, 17.704], [6.996, 4.954, 23.349], [8.748, 6.252, 22.971], [3.496, 2.144, 23.391], [3.499, 3.588, 21.866], [1.746, -0.251, 21.379], [4.548, 1.06, 15.088], [3.499, 4.954, 23.34], [1.812, 8.725, 17.73], [7.652, 9.242, 15.183], [1.417, 5.206, 16.681], [8.78, 4.121, 17.591], [4.434, 8.329, 12.158], [3.522, 4.035, 13.464], [8.495, 9.304, 17.59], [6.11, 7.628, 14.356], [-0.246, 8.728, 15.66], [5.915, 6.674, 12.365], [7.123, 7.945, 15.159], [8.985, 1.68, 18.499], [1.411, 3.97, 17.312], [3.788, 3.226, 14.548], [3.407, 2.314, 17.09], [4.51, 9.273, 14.334], [4.761, 2.178, 14.422], [8.904, 5.193, 15.431], [2.384, 6.06, 17.157]]}, "run_times": ["melt and quench of 2 cells with the learned potential PET-MAD, 64 runs (162 atoms): 2,116 to 6,489 s each on 4 vCPUs (AMD EPYC, Intel Xeon).", "r²SCAN relaxation, 128 runs (162 atoms): 113 to 1,052 s each on 16 vCPUs (AMD EPYC, Intel Xeon).", "HSE06 single point, 4 runs (162 atoms): 430 to 796 s each on 16 vCPUs (AMD EPYC, Intel Xeon)."]}